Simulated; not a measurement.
{"formula": "HfCoPtZn", "space_group": "F-43m", "property": "relaxed structure and formation energy", "method": {"name": "r²SCAN", "program": "dft", "known_error": "On magnetic metals in our tests, it missed measured formation enthalpies by 0.08 eV per atom and volumes by 2% on average. Its competing phases and elements may have used any of our builds. Put on one zero, their energies agreed within 0.13 meV per atom in nine of ten, but about one magnetic run in fifty ended in another state."}, "notes": ["A learned potential took the relaxation's first steps, and DFT finished it. No distortion of lower symmetry was looked for, except any that an order of spins or orbitals brings, so the crystal may be unstable against one.", "The values with spin–orbit coupling rest on a further run, with no atom moved and the spins started along c. All the others leave it out.", "The hull is built from a list of measured and predicted phases of these elements, in the same method. Most of those were relaxed by a learned potential and then loosely by DFT, which in a few left the potential's cell as it was.", "In our tests the cohesive energies of 22 transition metals missed by 0.4 eV per atom on average, and a compound carries its elements' errors in proportion.", "The states at the Fermi level are averaged over about 0.1 eV.", "Our list of phases has no other structure of this formula, so none was compared.", "r²SCAN puts the magnetic metals Cr, Fe and Co too low in energy beside many of their compounds, so one that has been made can seem unstable, most of all where that element is among its competing phases. In our tests, the formation energies of CoSb, Co₂P, Zr₂Co, HfCo₂, FeGe, FeSi and Cr₃Si lay about 0.1 to 0.2 eV per atom above measured ones, but those of Pt's alloys with Cr or Fe (CrPt₃, FePt, FePt₃ and Fe₃Pt) lay about as far below.", "r²SCAN can give a metal moments that are too large, or that the real one lacks, and can choose the wrong order."], "structure": {"cell": {"a": 6.229}, "sites": [["Hf", "4a", 0, 0, 0], ["Co", "4c", 0.25, 0.25, 0.25], ["Pt", "4d", 0.75, 0.75, 0.75], ["Zn", "4b", 0.5, 0.5, 0.5]], "relaxed_in": "r²SCAN", "before_relaxation": {"source": "a calculated one from the Open Quantum Materials Database", "space_group": "F-43m", "cell": {"a": 6.244}, "sites": [["Hf", "4a", 0, 0, 0], ["Co", "4c", 0.25, 0.25, 0.25], ["Pt", "4d", 0.75, 0.75, 0.75], ["Zn", "4b", 0.5, 0.5, 0.5]]}}, "values": {"formation_energy_eV_per_atom": -0.654, "energy_above_hull_meV_per_atom": 26, "cohesive_energy_eV_per_atom": 5.21, "band_gap_eV": 0.0, "states_at_fermi_level_per_eV_per_atom": 0.28, "unenhanced_sommerfeld_coefficient_mJ_per_K2_per_mol_of_atoms": 0.65, "density_g_per_cm3": 13.68, "volume_Å3_per_atom": 15.1, "magnetic_order": "antiferromagnetic", "kind_of_order_is_decided_in_this_method": true, "net_moment_μB_per_formula_unit": 0.0, "formation_energy_with_spin_orbit_eV_per_atom": -0.653, "band_gap_with_spin_orbit_eV": 0.0, "states_at_fermi_level_with_spin_orbit_per_eV_per_atom": 0.28, "dimensions_of_bonding": 3, "is_polar": false, "nearest_neighbours_Å": {"Co–Zn": 2.7, "Hf–Co": 2.7, "Hf–Pt": 2.7}, "neighbours": {"Hf": "4 Co at 2.70 Å, 4 Pt at 2.70 Å and 6 Zn at 3.11 Å", "Co": "4 Zn at 2.70 Å, 4 Hf at 2.70 Å and 6 Pt at 3.11 Å", "Pt": "4 Hf at 2.70 Å, 4 Zn at 2.70 Å and 6 Co at 3.11 Å", "Zn": "4 Co at 2.70 Å, 4 Pt at 2.70 Å and 6 Hf at 3.11 Å"}, "lowest_mixture_of_other_formulas": [{"formula": "HfPtZn", "space_group": "Cmcm", "share_of_atoms": 0.75, "formation_energy_eV_per_atom": -0.908, "structure_is_by_analogy": true}, {"formula": "Co", "share_of_atoms": 0.25}], "energy_above_that_mixture_meV_per_atom": 26}, "notes_on_the_results": {"notes": ["The formation energy is relative to hcp Hf, ferromagnetic fcc Co (lower in r²SCAN than its usual form), fcc Pt and hcp Zn.", "Its electrons could fill whole bands, but these overlap the next by at least 1.27 eV."]}, "run_times": {"relaxation_and_ground_state": ["The learned potential PET-OMat, first guess at the structure, which DFT may not use (4 atoms): 11 s on 4 vCPUs (AMD EPYC).", "r²SCAN single point, 7 runs: from 5 s (4 atoms, 8×8×8 k-mesh, light settings) to 92 s (8 atoms, 720 k-points, spin-polarised) on 4 vCPUs (Intel Xeon), summing to 3.8 min.", "r²SCAN relaxation (4 atoms, 9×9×9 k-mesh, spin-polarised, 4 steps): 16 s on 4 vCPUs (Intel Xeon).", "r²SCAN relaxation (4 atoms, 15×15×15 k-mesh, spin-polarised, 4 steps): 12 s on 16 vCPUs (Intel Xeon).", "r²SCAN single point with band energies (8 atoms, 720 k-points, bands at 186 k-points, spin-polarised): 15 s on 16 vCPUs (AMD EPYC).", "r²SCAN single point with density of states (8 atoms, 245 k-points, 1,960-point k-mesh for the density of states, spin-polarised): 25 s on 16 vCPUs (Intel Xeon).", "r²SCAN+SOC single point with density of states (8 atoms, 245 k-points, 1,960-point k-mesh for the density of states): 44 s on 16 vCPUs (Intel Xeon).", "Together these used 43 vCPU-minutes."]}}